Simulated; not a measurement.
{"formula": "Rb2SeS2", "space_group": "Cmc2_1", "property": "spin–orbit splittings at the band edges", "method": {"name": "r²SCAN with spin–orbit coupling", "program": "dft", "known_error": "In our tests on 11 semiconductors with no atom heavier than tellurium, r²SCAN's split-off energies were typically 5% under the measured ones (in Carrier and Wei, arXiv:cond-mat/0403409), while its gaps are usually too narrow, and its spin splittings have had only one test against measurement (Sakano et al., arXiv:1205.3005)."}, "notes": ["The bands, and so the gap, were made self-consistent with spin–orbit coupling, with no atom moved.", "Coordinates of k are in the reciprocal axes of the conventional cell.", "The remaining notes are on the crystal's structure and ground state.", "The gap in r²SCAN+rVV10 is typically 20 to 30% too narrow, by our tests."], "values": {"r²SCAN_gap_without_the_coupling_eV": 1.37, "r²SCAN_gap_with_the_coupling_eV": 1.37, "valence_top_at": "near k = (0.75, 0, 0)", "conduction_bottom_at": "zone-boundary point k = (0, 1, 0)", "valence_spin_splitting_meV": 4, "conduction_spin_splitting_meV": 0, "conduction_spin_splitting_coefficient_α_eV_Å": 0.16}, "structure": {"cell": {"a": 7.51, "b": 10.455, "c": 7.681}, "sites": [["Rb", "4a", 0, 0.072, 0], ["Rb", "4a", 0, 0.3967, 0.2108], ["Se", "4a", 0, 0.287, 0.6679], ["S", "8b", 0.2331, 0.3381, 0.8359]], "relaxed_in": "r²SCAN+rVV10", "starting_structure": "a calculated one, made by putting other elements into a structure from the Materials Project or the Crystallography Open Database and relaxing it with the learned potential PET-OMat"}, "ground_state": {"method": "r²SCAN+rVV10", "program": "dft", "energy_above_hull_meV_per_atom": 0, "magnetic_order": "none"}, "notes_on_the_results": {"notes": ["Without the coupling, neither edge is a threefold level that lies clear of the other bands, so no split-off energy is given.", "Spins at the valence edge: the band's two branches lie 3.7 meV apart. The edge is a valley away from the k-points at which time reversal makes them meet, so it has no linear coefficient.", "Spins at the conduction edge: the band's two branches lie within 1 meV of each other. Near the zone-boundary point k = (0, 1, 0) they part by 2αk, with a linear coefficient α of 0.16 eV Å along [1 0 0] and next to nothing across it. The spins keep mostly to one axis, along [0 1 0]. Their component along it makes up 94% of their squared length, with each direction of k weighted by its splitting squared. Rashba's pattern makes up 74% of the spins' squared length, with the same weights."]}, "run_times": {"this_property": ["r²SCAN single point, 2 runs (10 atoms): 17 s (36 k-points) and 25 s (128 k-points) on 4 vCPUs (Intel Xeon Platinum 8259CL).", "r²SCAN single point with band energies, 2 runs (10 atoms, 36 k-points): 6 s (bands at 11 k-points) and 18 s (bands at 53 k-points) on 4 vCPUs (AMD EPYC 9R45).", "r²SCAN+SOC single point with band energies (10 atoms, 36 k-points, with a search for the band edges over many further k-points): 23 s on 16 vCPUs (AMD EPYC).", "Together these used 11 vCPU-minutes."]}}